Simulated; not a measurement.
{"formula": "Cu2ZnSnS4", "space_group": "P-42m", "property": "infrared spectrum", "method": {"name": "r²SCAN, from the harmonic vibrations at Γ and the Born charges", "program": "dft", "known_error": "In our tests of r²SCAN on 200 measured infrared and Raman lines of 41 crystals, half of the frequencies were within 1.6% and nine in ten within 7%, soft ones worst, but no intensity was compared with a measurement."}, "notes": ["By symmetry, the optical modes are 2A1 + B1, seen in Raman spectra alone; 4B2 + 6E, seen in both Raman and infrared spectra; and 2A2, seen in neither.", "Only a few kinds of bond are examined in naming a mode's motion, so it may also stretch others.", "The lines are at their harmonic, transverse frequencies. Stability away from Γ wasn't calculated. Intensities are areas, averaged over directions and for a mole of the formula as it's written. A relative one has the largest as 100, and is null where symmetry forbids the line. Brackets give the direction of the field that is absorbed. Only the main shares of the kinetic energy are given.", "The values leave out spin–orbit coupling.", "The remaining notes are on the crystal's structure and ground state.", "r²SCAN puts Cu's and Ag's filled d levels too high, so such a compound's gap is typically 0.6 to 1.1 eV too narrow, and can close."], "caution": "Some of these results are doubtful; see the notes after them.", "structure": {"cell": {"a": 5.405, "c": 5.426}, "sites": [["Cu", "2e", 0.5, 0, 0], ["Zn", "1b", 0.5, 0.5, 0.5], ["Sn", "1c", 0, 0, 0.5], ["S", "4n", 0.2578, 0.2578, 0.2345]], "relaxed_in": "r²SCAN", "starting_structure": "a calculated one from the Open Quantum Materials Database"}, "values": {"infrared_active_lines": 10, "strongest_line_cm-1": null}, "ground_state": {"method": "r²SCAN", "program": "dft", "energy_above_hull_meV_per_atom": 6, "magnetic_order": "none"}, "notes_on_the_results": {"notes": ["In r²SCAN the least direct gap is only 0.28 eV, under our limit of 0.3 eV, below which the response to a field may not be converged. So the spectrum's numbers are only as calculated, and none but the number of lines counts as a value.", "The second strongest line, at 233 cm⁻¹, is 99% as strong as the strongest, so a small error could make them change places.", "The Born charges, as means over directions and each element's atoms, are 0.83 for Cu, 2.07 for Zn, 3.20 for Sn and −1.73 for S. A line's dipole needn't follow from the mean Born charges, since their principal values run from −2.69 to −1.05 for S.", "The highest longitudinal wave lies at 343 cm⁻¹."]}, "run_times": {"this_property": ["r²SCAN DFPT Γ-point phonons, permittivity and Born charges with their ground state (8 atoms, 250 k-points, further k-points of its own for the field's response): 58 s on 16 vCPUs (AMD EPYC)."]}}